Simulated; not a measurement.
{"formula": "Hf2TiPd4As4", "space_group": "Pm", "property": "Seebeck coefficient against doping and temperature", "of": {"carriers": "holes"}, "method": {"name": "Boltzmann equation at a constant relaxation time, on r²SCAN's bands with spin–orbit coupling", "program": "The DFT code and BoltzTraP2 26.3.1", "known_error": "In our tests on six undoped semimetals at 300 K, it had the wrong sign in four, and missed the measured coefficients by 9 to 177 μV/K. In later tests with the DFT code on ScAs and WSi₂, whose bands overlap by over 1 eV, it had the right signs, and missed their small coefficients by up to 7 μV/K. Our only test on a doped crystal whose bands overlap by over 0.1 eV in r²SCAN was Cu₃SbSe₄, which is really a semiconductor, and there it missed measured coefficients by up to 340 μV/K."}, "notes": ["BoltzTraP2 interpolated the bands from 718 k-points that symmetry leaves distinct, and misses further points near the edges by about 1 meV.", "Each mass is that of one parabolic band with as many holes and the same conductivity or Seebeck coefficient. Those are of the holes alone, and count the undoped crystal's own among them.", "The values without an axis are for grains of all orientations side by side. In so low a symmetry the axes are the conductivity's principal ones, which are found anew at each doping and temperature.", "While one sign of carrier conducts, the coefficient depends on how the relaxation time changes with energy, and not on its length. The second set of values has scattering in proportion to the density of states, which in doped crystals missed measurements by more, nearly always falling short, and sometimes had the wrong sign. Among undoped semimetals it had the measured sign in CoSi, NbP, NbAs, TaAs and ScAs, but on r²SCAN's bands not in Fe₂VAl.", "Doping only moves the Fermi level in the static crystal's bands, which is crude at 10²¹ per cm³. Phonon drag and polarons are left out, and whether the crystal can be so doped or so heated isn't calculated."], "caution": "Some of these results are doubtful; see the notes after them.", "values": {"net_doping_per_cm3": [1e+18, 1e+19, 1e+20, 1e+21], "seebeck_coefficient_microvolt_per_K": {"300 K": [4, 6, 23, 34], "600 K": [21, 22, 34, 56], "900 K": [29, 30, 37, 66]}, "seebeck_coefficient_with_scattering_by_density_of_states_microvolt_per_K": {"300 K": [18, 18, 18, 14], "600 K": [26, 26, 25, 18], "900 K": [33, 33, 32, 22]}, "seebeck_coefficient_by_axis_microvolt_per_K": {"best conducting": {"300 K": [3, 4, 19, 40], "600 K": [31, 32, 43, 63], "900 K": [47, 47, 53, 72]}, "second": {"300 K": [11, 14, 39, 25], "600 K": [17, 19, 35, 50], "900 K": [23, 24, 32, 66]}, "third": {"300 K": [-6, -6, 2, 29], "600 K": [-3, -2, 6, 42], "900 K": [-11, -10, -4, 41]}}, "conductivity_over_relaxation_time_1e18_per_ohm_m_s": {"300 K": [11, 11, 11, 28], "600 K": [14, 14, 15, 26], "900 K": [18, 18, 18, 26]}, "conductivity_over_relaxation_time_by_axis_1e18_per_ohm_m_s": {"best conducting": {"300 K": [17, 17, 18, 45], "600 K": [22, 22, 23, 43], "900 K": [28, 28, 28, 42]}, "second": {"300 K": [10, 10, 11, 28], "600 K": [14, 14, 14, 26], "900 K": [17, 17, 18, 25]}, "third": {"300 K": [4.9, 4.9, 4.8, 12], "600 K": [6.9, 6.9, 6.9, 11], "900 K": [9.3, 9.3, 9.2, 11]}}, "undoped_seebeck_coefficient_microvolt_per_K": {"300 K": 4, "600 K": 21, "900 K": 29}, "undoped_seebeck_coefficient_with_scattering_by_density_of_states_microvolt_per_K": {"300 K": 18, "600 K": 26, "900 K": 33}, "undoped_seebeck_coefficient_by_axis_microvolt_per_K": {"best conducting": {"300 K": 3, "600 K": 31, "900 K": 47}, "second": {"300 K": 10, "600 K": 17, "900 K": 23}, "third": {"300 K": -6, "600 K": -3, "900 K": -11}}, "undoped_conductivity_over_relaxation_time_1e18_per_ohm_m_s": {"300 K": 11, "600 K": 14, "900 K": 18}, "undoped_conductivity_over_relaxation_time_by_axis_1e18_per_ohm_m_s": {"best conducting": {"300 K": 17, "600 K": 22, "900 K": 28}, "second": {"300 K": 10, "600 K": 14, "900 K": 17}, "third": {"300 K": 4.9, "600 K": 6.9, "900 K": 9.3}}, "undoped_carriers_of_each_sign_per_cm3": {"300 K": 1.2e+20, "600 K": 2.2e+20, "900 K": 3.9e+20}, "fermi_level_below_the_valence_band_top_eV": {"300 K": [0.11, 0.11, 0.13, 0.27], "600 K": [0.11, 0.11, 0.13, 0.26], "900 K": [0.12, 0.12, 0.13, 0.25]}, "conductivity_mass_in_electron_masses": {"300 K": [0.56, 0.56, 0.6, 1.0], "600 K": [0.74, 0.74, 0.77, 1.1], "900 K": [0.98, 0.99, 1.0, 1.3]}, "seebeck_mass_in_electron_masses": {"300 K": [0.88, 0.89, 0.98, 1.1], "600 K": [1.1, 1.1, 1.1, 1.1], "900 K": [1.2, 1.2, 1.2, 1.2]}, "highest_power_factor_over_relaxation_time_1e10_W_per_m_K2_s": {"300 K": 5.6, "600 K": 8.8, "900 K": 11}, "doping_at_that_power_factor_per_cm3": {"300 K": 5e+20, "600 K": 7e+20, "900 K": 1e+21}, "seebeck_coefficient_at_that_power_factor_microvolt_per_K": {"300 K": 54, "600 K": 62, "900 K": 66}, "overlap_of_these_bands_eV": 0.18}, "structure": {"cell": {"a": 6.489, "b": 3.863, "c": 7.662, "beta": 90.76}, "sites": [["Hf", "1a", 0, 0, 0], ["Hf", "1b", 0.0871, 0.5, 0.3809], ["Ti", "1a", 0.5042, 0, 0.8724], ["Pd", "1a", 0.3988, 0, 0.259], ["Pd", "1a", 0.9094, 0, 0.6286], ["Pd", "1b", 0.1795, 0.5, 0.7508], ["Pd", "1b", 0.6928, 0.5, 0.1263], ["As", "1a", 0.3289, 0, 0.5752], ["As", "1a", 0.7995, 0, 0.3163], ["As", "1b", 0.2941, 0.5, 0.0612], ["As", "1b", 0.7616, 0.5, 0.8043]], "relaxed_in": "r²SCAN", "starting_structure": "a calculated one from the Open Quantum Materials Database"}, "ground_state": {"method": "r²SCAN", "program": "dft", "energy_above_hull_meV_per_atom": 5, "magnetic_order": "none"}, "notes_on_the_results": {"notes": ["The undoped crystal's own electrons and holes change the coefficient by 10 μV/K or more up to 10²⁰ per cm³ at 300 K, up to 10²¹ at 600 K and up to 10²¹ at 900 K, and the second set's often at heavier doping and lower temperature too. Those values hang on the overlap, and on giving electrons and holes the same relaxation time. r²SCAN can close a real gap. HSE06 gives these bands no gap.", "The bands have an overlap of 0.18 eV, against an overlap of 0.19 eV without spin–orbit coupling. A narrow gap or an overlap can change much with the method, and these results with it.", "Within 0.3 eV of their top, the valence bands have maxima at a point near k = (0.43, 0, −0.13) (2 valleys). Here k is in the reciprocal axes of the conventional cell. Valleys with a barrier of under 15 meV between them count as one.", "If the real crystal has a gap, even HSE06 may leave it too narrow or closed, since the structure was relaxed without one, which can move the bonds that set it.", "The undoped values hang on the overlap, and the coefficient above all on the assumption that electrons and holes have the same relaxation time.", "The highest power factor is sought among the dopings of 10¹⁷ to 10²¹ per cm³ that give the coefficient the carriers' own sign, and leave the Fermi level within 0.5 eV of the overlap. At 900 K it is still rising at one of those limits. At 300, 600 and 900 K its coefficient is under 100 μV/K in size, so the carriers' own conduction of heat would leave a poor thermoelectric.", "The remaining notes are on the crystal's structure and ground state.", "The ground state's bands, in r²SCAN, touch or overlap only slightly, and that functional can close a real gap."]}, "run_times": {"this_property": ["r²SCAN+SOC single point with band energies, 6 runs (11 atoms, 280 k-points): from 79 s to 2.8 min (both of those: bands at 130 k-points) on 16 vCPUs, summing to 12 min.", "BoltzTraP2, band interpolation and Boltzmann transport (11 atoms, 20 bands, 718 irreducible k-points): 42 s on 4 vCPUs (AMD EPYC).", "BoltzTraP2, band interpolation and search for valleys (11 atoms, 20 bands, 718 irreducible k-points): 27 s on 4 vCPUs (AMD EPYC).", "Together these used 3.3 vCPU-hours."]}}